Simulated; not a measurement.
{"formula": "Sc3Cu2Au", "space_group": "P4/mmm", "property": "orbital make-up of the electronic states", "method": {"name": "r²SCAN, with Löwdin's projections of the states", "program": "our DFT code", "known_error": "In our tests on 61 crystals, our DFT code and VASP agreed within 0.05 eV on a centre and 1 point on a share nine times in ten, but another choice of orbitals often changes a share by 10 to 60% of itself, and typically moves a centre by 0.1 eV, or by 0.3 for an early metal's d and 0.7 for a metal's p."}, "notes": ["Our DFT code projects the states on free atoms' orbitals, made orthogonal by Löwdin's method, and our own script averages over energy, so counts and shares are approximate.", "A shell's centre is the mean energy of the middle 80% of its filled states, over all its element's atoms, and its marks are the means around their 10% and 90% points. Its count includes its share of the bonds, so a formally empty shell has one too.", "Energies are from the Fermi level, and states are counted down to −12 eV, or −17 for Sc 3d. A shell may have gaps between its marks, so its centre is a mean and needn't be a level. Weight in a distant band can pull a mark far out, and the centre too.", "Densities of states are of both spins, and are converged to about 5%, except beside narrow peaks and in dips. Those at the Fermi level are averaged over about 0.1 eV, so beside a steep edge they take in its tail.", "The rest of the states lies in shells that aren't named, such as most elements' outer s, or in no orbital, as between the atoms. Most metals' empty p shells aren't projected on, so their neighbours' counts and shares take in part of that weight.", "The d shell of Sc is wide enough to take in part of the neighbours' states, so its weight in the filled states and at the Fermi level can be too high.", "These states are calculated without spin–orbit coupling, which would split Au 5d."], "structure": {"cell": {"a": 3.295, "c": 9.822}, "sites": [["Sc", "1a", 0, 0, 0], ["Sc", "2g", 0, 0, 0.3229], ["Cu", "2h", 0.5, 0.5, 0.161], ["Au", "1d", 0.5, 0.5, 0.5]], "relaxed_in": "r²SCAN", "starting_structure": "a calculated one from the Alexandria database"}, "values": {"filled_shells": {"Sc 3d": {"electrons_per_atom": 1.9, "centre_eV": -2.01, "lower_mark_eV": -4.9, "upper_mark_eV": -0.3}, "Cu 3d": {"electrons_per_atom": 9.7, "centre_eV": -3.32, "lower_mark_eV": -3.8, "upper_mark_eV": -2.8}, "Au 5d": {"electrons_per_atom": 9.6, "centre_eV": -5.3, "lower_mark_eV": -6.0, "upper_mark_eV": -4.1}}, "states_at_the_fermi_level_per_eV_per_atom": 0.62, "mean_states_per_eV_per_atom_in_ranges_from_the_fermi_level": {"−1.5 to 0 eV": 0.58, "−0.3 to 0 eV": 0.6, "0 to 0.3 eV": 0.66, "0 to 1.5 eV": 0.97}, "shares_at_the_fermi_level_percent": {"Sc 3d": 61, "Cu 3d": 6, "Au 5d": 2, "the rest": 31}, "states_at_the_fermi_level_per_eV_per_atom_of_its_element": {"Sc 3d": 0.76, "Cu 3d": 0.11, "Au 5d": 0.084}}, "ground_state": {"method": "r²SCAN", "program": "our DFT code", "energy_above_hull_meV_per_atom": 15, "magnetic_order": "none"}, "notes_on_the_results": {"notes": ["Within 1.5 eV of the Fermi level the density of states, per eV and atom and averaged over about 0.1 eV, is highest (1.45) at +1.40 eV. Within 1.5 eV of the Fermi level it is lowest (0.27) at the lower end of that range."]}, "run_times": {"this_property": ["Our DFT code, r²SCAN single point with density of states (6 atoms, 484 k-points, 2,800-point k-mesh for the density of states): 37 s on 4 vCPUs (AMD EPYC)."]}}